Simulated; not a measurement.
{"reaction": "Sn(CF3)4 → Sn(CF3)3 + CF3", "what": "Loss of CF3 from tetrakis(trifluoromethyl)tin as a radical, in the gas", "ligands": {"CF3": "trifluoromethyl"}, "about": "Each species is calculated as one uncharged molecule in vacuum, in its lowest form found, whatever its form in a real solid, liquid or vapour. Molecules are chosen to fill series, and some have never been made.", "series": ["Loss of CF3 from M(CF3)4 as a radical, in the gas", "Loss of X from SnX4 as a radical, in the gas", "Loss of CF3 from Sn(CF3)Z3 as a radical, in the gas"], "method": {"program": "The DFT code, in Gaussian basis sets, with all electrons and scalar relativity (X2C).", "structures": "Shapes, conformers and spins were searched with the learned potential OrbMol-v2. The lowest few of each spin were then relaxed in PBE0-D3(BJ), which also gave the harmonic vibrations. That used x2c-TZVPPall on C and H, and the energies' basis on other atoms.", "energies": "Single points on those structures, each with a search for lower electronic states, in x2c-TZVPPall (quadruple zeta from K on) with added diffuse functions, and with no counterpoise correction. Open shells are unrestricted, and so is a singlet where that lowers it. Each species has the spin that is lowest in ωB97M-V, which is the main method. ωB97M(2) is a double hybrid.", "CCSD(T)": "On restricted Hartree–Fock orbitals, in x2c-TZVPPall, plus MP2's change on going to x2c-QZVPPall with added diffuse functions. Hf to Hg instead have cc-pwCVTZ-PP and cc-pwCVQZ-PP, with core potentials. The valence is correlated, with any shells just under it, and the rest is frozen. It isn't extrapolated to a complete basis.", "thermal_terms": "An ideal gas at 1 bar, of rigid rotors with PBE0-D3(BJ)'s unscaled harmonic vibrations. The entropy of modes under about 100 cm⁻¹ is damped by Grimme's formula. Only one conformer counts, so entropies and free energies of floppy molecules are rough. All the methods share these terms, and the spin–orbit shift.", "charges_and_bond_orders": "Intrinsic charges and spin populations come from the DFT code's own form of intrinsic atomic orbitals, and bond orders are Wiberg–Mayer indices in similar orbitals.", "spin_orbit_coupling": "Its shift is that of self-consistent two-component PBE0, in a triple-zeta basis with spin–orbit core potentials on heavy atoms. A light degenerate radical has its first-order lowering instead, and a free F, Cl or Br atom has its hydride's shift plus that lowering (an atom's from the DFT code's built-in PBE atom)."}, "check_against_measurements": "On 36 measured main-group bond enthalpies (nearly all to H, halogens or alkyls, and none of them to Ga or In), ωB97M-V is off by a mean of 10 kJ/mol (3.1%), and passes the marks that were set beforehand. Its changes between like molecules are 18% off, and 40 of the 40 clear ones have the right sign. The other methods' mean errors are PBE0-D3(BJ) 4.7% on 39, r²SCAN-D4 5.4% on 39, ωB97M(2) 3.3%, CCSD(T) 3.3% on 38. Cases that the two ωB97M functionals were probably fitted to don't count for those.", "check_of_the_search": "Of 139 random reactions that were searched again, with 2.5 times the effort and other random starts, 0 of 263 species and 2 of 32 saddles came out over 4 kJ/mol lower. The largest fall in a barrier was 41 kJ/mol (13%). The reaction enthalpies moved by a mean of 0.1 kJ/mol (0.04%). That leaves out 1 whose repeat hadn't ended.", "products_less_reactants": {"enthalpy_at_298_K_kJ_per_mol": {"ωB97M-V": 258.5, "PBE0-D3(BJ)": 238.9, "r²SCAN-D4": 226.9, "ωB97M(2)": 259.4, "CCSD(T)": 257.5}, "agreement": "The 5 values agree on its sign. They span 33 kJ/mol, or 13% of ωB97M-V's.", "its_parts_kJ_per_mol": {"ωB97M-V electronic energy": 264.5, "spin–orbit shift": -0.3, "PBE0-D3(BJ) zero-point energy": -5.1, "heating to 298 K": -0.7}, "PBE0-D3(BJ)_entropy_at_298_K_J_per_mol_K": 194, "ωB97M-V_Gibbs_energy_at_1_bar_kJ_per_mol": {"298 K": 201, "500 K": 159, "700 K": 118}, "D3(BJ)_dispersion's_part_of_PBE0's_value_kJ_per_mol": 8.8}, "the_broken_bond_in_PBE0-D3(BJ)": {"ligand": "CF3", "distances_Å": {"Sn–C": 2.209}, "bond_order": 0.79, "relaxed_force_constant_N_per_m": 186, "ligand's_intrinsic_charge_e": -0.23, "ligand's_Bader_charge_e": -0.4, "electronic_energy_to_part_the_unrelaxed_fragments_kJ_per_mol": 262, "their_relaxation_afterwards_kJ_per_mol": {"the rest": -4, "the ligand": -13}}, "ceilings_on_the_rate": {"method": "A rough ceiling, as no path was searched: the equilibrium constant, times the rate at which the two products would rejoin if every collision of hard spheres 5 Å across did so, and at most kT/h. A barrier to rejoining, a change of spin or the need to line up makes the real rate lower, perhaps by powers of ten. It's the forward rate alone, in the high-pressure limit, so a small molecule at a reactor's pressure can be far slower, and a surface far faster. The rates aren't checked against measurements, and an error of 10 kJ/mol changes one 8-fold at 300 °C. The methods share their entropies, whose error can be tenfold too, and isn't in the spread.", "200 °C": {"log10_of_the_rate_per_s": {"ωB97M-V": -8.5, "PBE0-D3(BJ)": -6.3, "r²SCAN-D4": -5.0, "ωB97M(2)": -8.6, "CCSD(T)": -8.4}, "spread_across_methods_in_powers_of_ten": 3.6, "in_ωB97M-V": {"set_by": "the products' parting", "ΔH_kJ_per_mol": 256, "log10_of_the_prefactor_of_exp(−ΔH/RT)_per_s": 19.8}}, "300 °C": {"log10_of_the_rate_per_s": {"ωB97M-V": -3.5, "PBE0-D3(BJ)": -1.7, "r²SCAN-D4": -0.6, "ωB97M(2)": -3.6, "CCSD(T)": -3.4}, "spread_across_methods_in_powers_of_ten": 3.0, "in_ωB97M-V": {"set_by": "the products' parting", "ΔH_kJ_per_mol": 254, "log10_of_the_prefactor_of_exp(−ΔH/RT)_per_s": 19.7}}, "400 °C": {"log10_of_the_rate_per_s": {"ωB97M-V": 0.0, "PBE0-D3(BJ)": 1.5, "r²SCAN-D4": 2.5, "ωB97M(2)": -0.1, "CCSD(T)": 0.1}, "spread_across_methods_in_powers_of_ten": 2.5, "in_ωB97M-V": {"set_by": "the products' parting", "ΔH_kJ_per_mol": 253, "log10_of_the_prefactor_of_exp(−ΔH/RT)_per_s": 19.6}}}, "species": [{"species": "Sn(CF3)4", "name": "tetrakis(trifluoromethyl)tin", "formula": "C4F12Sn", "spin": "singlet", "starts_relaxed": {"by the learned potential": 16, "by DFT, until clearly higher": 3}, "in_PBE0-D3(BJ)": {"bonds_to_the_centre": [{"ligand": "CF3", "count": 4, "distances_Å": {"Sn–C": 2.208}, "bond_order": 0.79, "relaxed_force_constant_N_per_m": 187, "ligand's_intrinsic_charge_e": -0.23}], "angles_degrees": {"C–Sn–C": [109, 110]}, "centre's_charge_e": {"intrinsic": 0.91, "Bader": 1.59}, "dipole_moment_D": 0.0, "highest_filled_level_eV": -9.64, "orbital_gap_eV": 8.2, "zero_point_energy_kJ_per_mol": 142.8, "entropy_at_298_K_J_per_mol_K": 585, "strongest_harmonic_infrared_bands_[cm⁻¹,km/mol]": [[283, 95], [523, 2], [735, 30], [1128, 428], [1169, 2415]], "atoms_Å": "Sn 0.000 0.000 0.000; F 0.423 -2.760 1.004; C 1.065 -1.590 1.102; F 2.302 -1.766 0.625; F 1.170 -1.292 2.401; F -1.472 1.449 2.132; C -1.792 0.612 1.138; F -2.406 -0.445 1.680; F -2.676 1.236 0.352; F 0.326 -1.556 -2.506; C -0.613 -0.761 -1.981; F -1.744 -1.469 -1.899; F -0.823 0.241 -2.842; F 2.253 1.509 -1.207; C 1.336 1.739 -0.260; F 1.987 2.025 0.873; F 0.647 2.828 -0.619"}}, {"species": "Sn(CF3)3", "name": "tris(trifluoromethyl)tin", "formula": "C3F9Sn", "spin": "doublet", "⟨S²⟩_in_ωB97M-V": 0.753, "starts_relaxed": {"by the learned potential": 16, "by DFT, until clearly higher": 3}, "in_PBE0-D3(BJ)": {"bonds_to_the_centre": [{"ligand": "CF3", "count": 3, "distances_Å": {"Sn–C": 2.24}, "bond_order": 0.79, "relaxed_force_constant_N_per_m": 161, "ligand's_intrinsic_charge_e": -0.23}], "angles_degrees": {"C–Sn–C": [105]}, "centre's_charge_e": {"intrinsic": 0.7, "Bader": 1.22}, "centre's_intrinsic_spin_population": 0.76, "dipole_moment_D": 2.22, "highest_filled_level_eV": -7.6, "orbital_gap_eV": 2.9, "zero_point_energy_kJ_per_mol": 105.4, "entropy_at_298_K_J_per_mol_K": 514, "strongest_harmonic_infrared_bands_[cm⁻¹,km/mol]": [[264, 48], [1092, 749], [1133, 245], [1157, 1062], [1166, 375]], "atoms_Å": "Sn 0.000 0.000 0.000; F -2.603 1.453 -0.251; C -1.938 0.845 0.740; F -2.739 -0.103 1.240; F -1.733 1.750 1.705; F 1.904 2.152 0.888; C 1.342 1.773 -0.266; F 2.331 1.508 -1.128; F 0.658 2.821 -0.744; F 0.549 -1.490 -2.555; C -0.433 -0.717 -2.076; F -1.565 -1.432 -2.116; F -0.578 0.316 -2.917"}}, {"species": "CF3", "name": "trifluoromethyl radical", "formula": "CF3", "smiles": "F[C](F)F", "spin": "doublet", "⟨S²⟩_in_ωB97M-V": 0.752}], "run_times": ["search over shapes, conformers and spins, with the learned potential OrbMol-v2, 3 runs (4 to 17 atoms): 13 to 47 s each on 4 vCPUs (AMD EPYC).", "PBE0-D3(BJ) relaxations and vibrations, in the DFT code (17 atoms): 639 s on 16 vCPUs (Intel Xeon).", "single points in four functionals, with PBE0's charges and bond orders, in the DFT code (17 atoms): 96 s on 16 vCPUs (AMD EPYC).", "PBE0-D3(BJ) relaxations and vibrations, in the DFT code (13 atoms): 1,358 s on 8 vCPUs (AMD EPYC).", "single points in four functionals, with PBE0's charges and bond orders, in the DFT code (13 atoms): 138 s on 8 vCPUs (AMD EPYC).", "PBE0-D3(BJ) relaxations and vibrations, in the DFT code (4 atoms): 25 s on 4 vCPUs (AMD EPYC).", "single points in four functionals, with PBE0's charges and bond orders, in the DFT code (4 atoms): 10 s on 4 vCPUs (AMD EPYC).", "PBE0 single points without and with spin–orbit coupling, in the DFT code, 2 runs (13 to 17 atoms): 35 to 97 s each on 8 vCPUs (AMD EPYC).", "CCSD(T) in a triple-zeta basis, and MP2 in a quadruple-zeta one, in the DFT code, 2 runs (13 to 17 atoms): 38 to 45 s each on one H200.", "PBE0 single points without and with spin–orbit coupling, in the DFT code (4 atoms): 5 s on 4 vCPUs (AMD EPYC).", "CCSD(T) in a triple-zeta basis, and MP2 in a quadruple-zeta one, in the DFT code (4 atoms): 17 s on 4 vCPUs (AMD EPYC).", "PBE0-D3(BJ) single points of the two unrelaxed fragments, in the DFT code (13 atoms): 20 s on 8 vCPUs (AMD EPYC)."]}